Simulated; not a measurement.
{"formula": "HfZrO4", "space_group": "P4/nbm", "property": "Seebeck coefficient against doping and temperature", "of": {"carriers": "holes"}, "method": {"name": "Boltzmann equation at a constant relaxation time, on r²SCAN's bands with spin–orbit coupling", "program": "The DFT code and BoltzTraP2 26.3.1", "known_error": "In our only tests with gaps over 1 eV in r²SCAN, on three oxides and TiCoSb, whose gaps reach 2.2 eV, it fell short of all 14 measured coefficients, typically by a third."}, "notes": ["BoltzTraP2 interpolated the bands from 309 k-points that symmetry leaves distinct, and misses further points near the edges by about 3 meV.", "Each mass is that of one parabolic band with as many holes and the same conductivity or Seebeck coefficient.", "The values without an axis are for grains of all orientations side by side.", "While one sign of carrier conducts, the coefficient depends on how the relaxation time changes with energy, and not on its length. The second set of values has scattering in proportion to the density of states, which in doped crystals missed measurements by more, nearly always falling short, and sometimes had the wrong sign.", "Doping only moves the Fermi level in the static crystal's bands, which is crude at 10²¹ per cm³. Phonon drag and polarons are left out, and whether the crystal can be so doped or so heated isn't calculated.", "The remaining notes are on the crystal's structure and ground state.", "The gap in r²SCAN is typically 20 to 30% too narrow, by our tests."], "caution": "Some of these results are doubtful; see the notes after them.", "values": {"net_doping_per_cm3": [1e+18, 1e+19, 1e+20, 1e+21], "seebeck_coefficient_microvolt_per_K": {"300 K": [816, 618, 421, 230], "600 K": [892, 693, 495, 298], "900 K": [924, 726, 527, 329]}, "seebeck_coefficient_with_scattering_by_density_of_states_microvolt_per_K": {"300 K": [758, 560, 365, 192], "600 K": [866, 668, 470, 277], "900 K": [909, 711, 513, 316]}, "seebeck_coefficient_by_axis_microvolt_per_K": {"a": {"300 K": [820, 622, 425, 235], "600 K": [896, 697, 499, 301], "900 K": [927, 728, 530, 331]}, "c": {"300 K": [809, 610, 413, 222], "600 K": [883, 685, 487, 289], "900 K": [918, 719, 521, 323]}}, "conductivity_over_relaxation_time_1e18_per_ohm_m_s": {"300 K": [0.011, 0.11, 1.1, 11], "600 K": [0.011, 0.11, 1.1, 11], "900 K": [0.011, 0.11, 1.1, 11]}, "conductivity_over_relaxation_time_by_axis_1e18_per_ohm_m_s": {"a": {"300 K": [0.011, 0.11, 1.1, 11], "600 K": [0.012, 0.12, 1.2, 12], "900 K": [0.012, 0.12, 1.2, 12]}, "c": {"300 K": [0.012, 0.12, 1.2, 12], "600 K": [0.011, 0.11, 1.1, 11], "900 K": [0.011, 0.11, 1.1, 10]}}, "fermi_level_below_the_valence_band_top_eV": {"300 K": [-0.18, -0.12, -0.06, 0.01], "600 K": [-0.41, -0.29, -0.17, -0.05], "900 K": [-0.66, -0.48, -0.3, -0.12]}, "conductivity_mass_in_electron_masses": {"300 K": [2.5, 2.5, 2.5, 2.5], "600 K": [2.5, 2.5, 2.5, 2.5], "900 K": [2.5, 2.5, 2.5, 2.5]}, "seebeck_mass_in_electron_masses": {"300 K": [12, 12, 12, 12], "600 K": [11, 11, 11, 11], "900 K": [9.3, 9.3, 9.3, 9.2]}, "highest_power_factor_over_relaxation_time_1e10_W_per_m_K2_s": {"300 K": 60, "600 K": 100, "900 K": 120}, "doping_at_that_power_factor_per_cm3": {"300 K": 1e+21, "600 K": 1e+21, "900 K": 1e+21}, "seebeck_coefficient_at_that_power_factor_microvolt_per_K": {"300 K": 230, "600 K": 298, "900 K": 329}, "gap_of_these_bands_eV": 4.4}, "structure": {"origin_choice": 2, "cell": {"a": 5.111, "c": 5.081}, "sites": [["Hf", "2a", 0.25, 0.25, 0], ["Zr", "2d", 0.75, 0.25, 0.5], ["O", "8m", 0.0308, 0.9692, 0.243]], "relaxed_in": "r²SCAN", "starting_structure": "a calculated one from the Alexandria database"}, "ground_state": {"method": "r²SCAN", "program": "dft", "energy_above_hull_meV_per_atom": 49, "magnetic_order": "none"}, "notes_on_the_results": {"notes": ["The bands have a gap of 4.40 eV, against a gap of 4.40 eV without spin–orbit coupling.", "Within 0.3 eV of their top, the valence bands have maxima at a point near k = (0.49, 0.06, 0.06) (2 valleys), at X (2 valleys, 0.02 eV lower), at X (2 valleys, shared by 2 bands, 0.04 eV lower), at Γ (one valley, 0.12 eV lower) and further off at other points. Here k is in the reciprocal axes of the conventional cell. Valleys with a barrier of under 15 meV between them count as one.", "The highest power factor is sought among the dopings of 10¹⁷ to 10²¹ per cm³ that give the coefficient the carriers' own sign, and leave the Fermi level within 0.5 eV of the gap. At 300, 600 and 900 K it is still rising at one of those limits.", "The remaining notes are on the crystal's structure and ground state.", "Another structure of this formula, one from the Materials Project in space group I4_1md, lies 11 meV per atom below the crystal."]}, "run_times": {"this_property": ["r²SCAN+SOC single point with band energies, 3 runs (12 atoms, 5×5×5 k-mesh): from 18 s (bands at 36 k-points) to 32 s (bands at 155 k-points) on 16 vCPUs (Intel Xeon), summing to 80 s.", "BoltzTraP2, band interpolation and Boltzmann transport (12 atoms, 17 bands, 309 irreducible k-points): 8 s on 4 vCPUs (AMD EPYC).", "BoltzTraP2, band interpolation and search for valleys (12 atoms, 17 bands, 309 irreducible k-points): 3 s on 4 vCPUs (AMD EPYC).", "Together these used 22 vCPU-minutes."]}}